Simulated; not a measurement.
{"formula": "YBiCu2O2S2", "space_group": "P4mm", "property": "lattice thermal conductivity", "of": {"temperature_K": 300}, "method": {"name": "the phonons' Boltzmann equation with three-phonon, four-phonon and isotope scattering, and wave-like tunnelling between branches, on forces from r²SCAN", "program": "The DFT code, phono3py 4.13 and FourPhonon 1.3, with our own scripts for the force constants", "known_error": "In our tests near 300 K, some in PBEsol, crystals that were too anharmonic for this method or had imaginary modes came out at 0.3 to 4 times the measured value."}, "notes": ["The crystal is taken as perfectly ordered, and any mixing of its elements on one kind of site, as in a solid solution, would usually lower the conductivity, and greatly if their masses differ widely.", "Wavevectors q are in the reciprocal axes of the conventional cell.", "The vibrations are calculated without spin–orbit coupling, which can shift them with such heavy atoms.", "The remaining notes are on the crystal's structure and ground state.", "r²SCAN binds monovalent Cu in oxides too weakly against divalent Cu and the metal, by about 0.1 eV for each Cu atom in our test against measurement. So it makes Cu₂O unstable against CuO and Cu, though the real one is stable.", "r²SCAN puts Cu's and Ag's filled d levels too high, so such a compound's gap is typically 0.6 to 1.1 eV too narrow, and can close.", "With spin–orbit coupling a gap in r²SCAN is usually too narrow, so it needn't be nearer the real one than the gap without."], "caution": "Some of these results are doubtful; see the notes after them.", "values": {"conductivity_W_per_m_K": null}, "structure": {"cell": {"a": 3.826, "c": 8.506}, "sites": [["Y", "1a", 0, 0, 0], ["Bi", "1b", 0.5, 0.5, 0.285], ["Cu", "2c", 0.5, 0, 0.6555], ["O", "2c", 0.5, 0, 0.1411], ["S", "1a", 0, 0, 0.4923], ["S", "1b", 0.5, 0.5, 0.8301]], "relaxed_in": "r²SCAN", "starting_structure": "a calculated one from the Open Quantum Materials Database"}, "ground_state": {"method": "r²SCAN", "program": "dft", "energy_above_hull_meV_per_atom": 25, "magnetic_order": "none"}, "notes_on_the_results": {"notes": ["The conductivity isn't settled, since at 300 K the calculated widths of its phonons are on average 12.6% of their frequencies, and we trust this perturbation theory only up to 8%. Without four-phonon scattering, whose calculated rates are unsure once they are so high, the mean width would be 7.8%. The fitted force constants give no imaginary phonon.", "The solution itself came to 1.64 W/(m K), as a mean over directions. That and the figures below may be far off, and count as no values. In our tests, crystals that were too anharmonic mostly came out at 0.4 to 0.9 times their measured conductivities, but CuI at 4 times. The force constants were fitted to the forces in 140 randomly displaced supercells, with Born charges found by perturbation theory with r²SCAN.", "By direction, the solution came to 2.17 W/(m K) in the plane of a and b, and 0.59 along c.", "The heat capacity is 2.38 MJ/(m³ K). In displacements as large as classical thermal motion's, the cubic forces are 20% of the harmonic ones. The strongest bonds set that figure, which says little of a loosely held atom. Over all the modes, most of which carry little heat, the phonons' widths are on average 12.6% of their frequencies, and would be 7.8% without four-phonon scattering. Four-phonon collisions make 21% of the scattering of those that carry the heat.", "Half of the heat is carried by phonons below 149 cm⁻¹, and nine tenths below 450, in a spectrum that reaches 576. Half is carried by free paths of over 2.4 nm, in modes that hold 5.5% of the heat capacity. Half is carried by phonons that are faster than 2.6 km/s, and half by those that live longer than 0.69 ps. These medians follow whichever modes still carry the heat, so more scattering can raise them. Those figures are of the mean over directions. In the worst one, half of the heat is carried by modes that hold 0.09% of the heat capacity, and the carriers' velocities have a median component that way of 1.8 km/s, and their lifetimes a median of 6.9 ps. In the best, those are 3.5%, 2.3 km/s and 0.61 ps.", "By frequency, in steps of 50 cm⁻¹ from zero, the shares of the heat are 31, 14, 5, 4, 2, 1, 8, 15, 10 and 6%, with 4% above 500. By branch, counted from the lowest at each wavevector, the first 6 carry 11, 11, 15, 3, 4 and 1%, and the other 18 together 56%.", "These are the 8 modes with the largest shares of the heat on this mesh of 1,183 wavevectors, each with its number of equivalent wavevectors, its frequency, speed and lifetime, and their joint share: branch 3 at q = (1/13, 0, 0), ×4, 34 cm⁻¹, 4.8 km/s, 13 ps, 5.0%; branch 3 at q = (1/13, 0, 1/7), ×8, 40 cm⁻¹, 4.2 km/s, 6.3 ps, 2.9%; branch 3 at q = (0, 0, 1/7), ×2, 23 cm⁻¹, 4.1 km/s, 25 ps, 2.6%; branch 1 at q = (1/13, 0, 1/7), ×8, 20 cm⁻¹, 2.2 km/s, 15 ps, 1.9%; branch 2 at q = (1/13, 0, 0), ×4, 17 cm⁻¹, 2.4 km/s, 12 ps, 1.2%; branch 1 at q = (1/13, 0, 0), ×4, 15 cm⁻¹, 2.3 km/s, 13 ps, 1.2%; branch 3 at q = (1/13, 1/13, 0), ×4, 44 cm⁻¹, 3.9 km/s, 4.7 ps, 1.0%; branch 1 at q = (2/13, 1/13, 1/7), ×16, 35 cm⁻¹, 2.0 km/s, 5.7 ps, 0.8%. The modes nearest Γ also stand for the longer waves that the mesh misses, so their shares, and those of the lowest frequencies, depend on the mesh. The four-phonon rates are sampled at random, so the lifetime and share of a mode that is scattered mostly that way can be far off.", "It would be 39% higher without four-phonon scattering, the same with one isotope of each element, and 2% lower by relaxation times, which treat every collision as resisting the flow. Tunnelling between modes gives 17% of it, or 0.27 W/(m K), which is left out of the shares of the heat above. Our own correction for the longest sound waves, which phono3py's mesh samples poorly, gives 6% of the conductivity. In grains of 100 nm, whose walls scatter every phonon, it is 1.52 W/(m K), or 93% as much. That includes 0.27 W/(m K) of tunnelling, which was calculated again with the walls' scattering added to the modes' widths. Of the heat in those grains, tunnelling aside, half is carried below 192 cm⁻¹ and nine tenths below 458, and the lowest three branches carry 32%. With tunnelling, the conductivity within such a grain is 2.03 W/(m K) along a, 2.03 along b and 0.49 along c. Tunnelling isn't calculated again for the mean values without four-phonon scattering and with one isotope of each element, but is held at 0.27 W/(m K).", "By the fitted force constants, the lowest optical mode at Γ is 50 cm⁻¹, moving the atoms mostly perpendicular to c, with 58% of its kinetic energy on Cu and 31% on Bi; and the lowest mode of the waves that double the cell, at Z, is 29 cm⁻¹, moving the atoms mostly perpendicular to c, with 71% of its kinetic energy on Bi and 20% on Y. Under 40 cm⁻¹ the fit can be off by tens of cm⁻¹, and can hide a weak instability. A mode can be low because its atoms are heavy, so these shares needn't show which atom is held most loosely.", "At 300 K its phonons are strongly damped. Heat then also shifts their frequencies, which is left out, and can change the value by a third or more.", "A separate calculation of its harmonic spectrum, by frozen waves, found no imaginary mode at its own wavevectors."]}, "run_times": {"this_property": ["Drawing of randomly displaced supercells: 1 s on 4 vCPUs (AMD EPYC).", "r²SCAN single point, 130 runs: from 11 s (24 atoms, 12 k-points) to 34 s (40 atoms, 10 k-points) on 4 vCPUs (AMD EPYC), summing to 44 min.", "r²SCAN single point, 14 runs: from 8 s (40 atoms, 12 k-points) to 20 s (40 atoms, 3×3×3 k-mesh) on 16 vCPUs (AMD EPYC), summing to 3.0 min.", "r²SCAN DFPT permittivity and Born charges with their ground state (8 atoms, 192 k-points, further k-points of its own for the field's response): 28 s on 16 vCPUs (AMD EPYC).", "phono3py and FourPhonon, phonon Boltzmann transport with three-phonon scattering and randomly sampled four-phonon processes, after a fit of force constants to given forces (8 atoms, 1,183 three-phonon q-points): 2.1 min on 16 vCPUs (AMD EPYC).", "Together these used 4.4 vCPU-hours."]}}